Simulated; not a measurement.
{"formula": "La2SnSe", "space_group": "I4_1/amd", "property": "Mössbauer parameters", "of": {"nucleus": "119Sn"}, "method": {"name": "r²SCAN+rVV10", "program": "dft", "known_error": "In our tests its isomer shifts missed 27 measured ones by 0.12 mm/s on average, and its splittings were typically a quarter off, and too large for tin(II)."}, "notes": ["The parameters are for atoms at rest. Velocities are for the γ ray of 23.87 keV. The splitting has the sign of eQVzz, for the excited level's tabulated quadrupole moment Q of −132 mb (Stone, IAEA, INDC(NDS)-0833, 2021).", "The isomer shift is against CaSnO₃ or SnO₂, from the density at the nucleus by a straight line that is fitted to the measured shifts of 27 sites. How well it ranks similar crystals hasn't been tested.", "Spin–orbit coupling is left out, which can move the gradients at and beside Sn. In our tests it moved some heavy elements' by next to nothing, and Bi's in Bi₂Se₃ by over half."], "values": {"sites": {"Sn": {"isomer_shift_mm_per_s": 2.04, "quadrupole_splitting_mm_per_s": 0.17, "Vzz_1e21_V_per_m2": -2.09, "asymmetry": 0, "Vzz_axis": "along c (towards a neighbouring La)"}}}, "structure": {"origin_choice": 2, "cell": {"a": 6.344, "c": 12.69}, "sites": [["La", "8e", 0, 0.25, 0.1295], ["Sn", "4a", 0, 0.75, 0.125], ["Se", "4b", 0, 0.25, 0.375]], "relaxed_in": "r²SCAN+rVV10", "starting_structure": "a calculated one from the Alexandria database"}, "ground_state": {"method": "r²SCAN+rVV10", "program": "dft", "energy_above_hull_meV_per_atom": 11, "magnetic_order": "none"}, "notes_on_the_results": {"notes": ["At Sn, a coarser mesh of k-points changes the quadrupole splitting by 0.01 mm/s.", "By Löwdin's projections, Sn's valence shell holds 1.40 s and 3.18 p electrons, of which the p orbital along the axis of Vzz holds 1.08 electrons, and the two across it 1.05 each on average. These counts move charge from anions to cations, so they compare only between sites with like neighbours, and to about 0.03 electron. In our tests an imbalance of under 0.2 electron followed the gradient poorly. In a few test crystals an s electron was worth about +3.6 mm/s of shift, and a p electron −0.4."]}, "run_times": {"this_property": ["r²SCAN+rVV10 single point with electric field gradients, 2 runs (8 atoms): 12 s (800 k-points) and 21 s (1,600 k-points) on 16 vCPUs (AMD EPYC).", "r²SCAN+rVV10 single point (8 atoms, 392 k-points): 31 s on 4 vCPUs (AMD EPYC).", "Together these used 11 vCPU-minutes."]}}